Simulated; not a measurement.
{"formula": "Rb6Au2BrCl3", "space_group": "C2/m", "property": "effective masses", "method": {"name": "r²SCAN+rVV10 without spin–orbit coupling or phonons, as the bare bands' conductivity masses, averaged over each edge's carriers at 300 K", "program": "The DFT code and BoltzTraP2 26.3.1", "known_error": "We have no test on bands as narrow as its holes', whose masses depend strongly on the functional, and whose real carriers often hop as small polarons, while in our tests the electrons' masses of 12 semiconductors were 8% off HSE06's."}, "notes": ["A carrier's mass is the harmonic mean over directions.", "The distance to the next band is the least at one k-point, among the states within 0.1 eV of the edge.", "Spin–orbit coupling on its heavy atoms can change the masses markedly.", "Values are capped at 50 mₑ. A heavier mass is only rough, and the interpolation's noise can make it far too light.", "Coordinates of k are in the reciprocal axes of the conventional cell.", "The remaining notes are on the crystal's structure and ground state.", "In our tests on compounds of Rh, Ir, Pd, Pt or Au with oxygen or a halogen, the gap in r²SCAN+rVV10 was typically 30 to 50% narrower than HSE06's, which may itself be too wide."], "structure": {"cell": {"a": 20.713, "b": 4.707, "c": 9.527, "beta": 104.15}, "sites": [["Rb", "4i", 0.1627, 0, 0.5962], ["Rb", "4i", 0.1696, 0, 0.0796], ["Rb", "4i", 0.4979, 0, 0.2567], ["Au", "4i", 0.3314, 0, 0.6597], ["Br", "2a", 0, 0, 0], ["Cl", "2c", 0, 0, 0.5], ["Cl", "4i", 0.3338, 0, 0.1624]], "relaxed_in": "r²SCAN+rVV10", "starting_structure": "a calculated one from the Alexandria database"}, "values": {"electron_mass_mₑ": 0.73, "electron_masses_by_direction_mₑ": {"along b": 0.62, "at 4° from the normal to the ab plane": 0.67, "at 4° from a": 0.99}, "electron_density_of_states_mass_mₑ": 0.72, "effective_density_of_conduction_states_at_300_K_per_cm3": 1.5e+19, "conduction_bottom_at": "zone-boundary point k = (1, 0, −0.5)", "distance_to_the_next_conduction_band_eV": 0.19, "hole_mass_mₑ": 4.2, "hole_masses_by_direction_mₑ": {"along b": 1.4, "at 18° from [101]": 49, "at 23° from [10−1]": "over 50"}, "hole_density_of_states_mass_mₑ": 10, "effective_density_of_valence_states_at_300_K_per_cm3": 8.1e+20, "valence_top_at": "near k = (0.86, 0.42, 0.07)", "distance_to_the_next_valence_band_eV": 0.0}, "ground_state": {"method": "r²SCAN+rVV10", "program": "dft", "energy_above_hull_meV_per_atom": 46, "magnetic_order": "none"}, "notes_on_the_results": {"notes": ["The valence band comes within 0.02 eV of its top at a point near k = (0.52, 0.43, 0.3) too.", "Holes, whose edge lies at a point near k = (0.86, 0.42, 0.07): 1.45 mₑ along b, 48.9 at 18° from [101] and 260 at 23° from [10−1], with a harmonic mean of 4.19. Their band comes within 0.02 eV of that edge at a point near k = (0.52, 0.43, 0.3). Their density-of-states mass, with all bands and valleys, is 10.2 mₑ. At the edge's own wavevector, the next band lies 0.16 eV lower. Among the states within 0.1 eV of the edge, that vertical distance falls to zero."]}, "run_times": {"this_property": ["r²SCAN+rVV10 single point with band energies, 6 runs (12 atoms, 24 k-points): from 11 s (bands at 320 k-points) to 23 s (bands at 263 k-points) on 16 vCPUs, summing to 1.7 min.", "r²SCAN+rVV10 single point with band energies (12 atoms, 24 k-points, bands at 1 k-point): 13 s on 4 vCPUs (Intel Xeon).", "BoltzTraP2, band interpolation and Boltzmann transport (12 atoms, 4 bands, 793 irreducible k-points): 27 s on 4 vCPUs (AMD EPYC).", "Together these used 30 vCPU-minutes."]}}